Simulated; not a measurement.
{"material": "amorphous Sr₀.₈In₀.₂O₀.₆₇N₀.₂₉ on 4H-SiC", "family": "amorphous insulators on GaN and silicon carbide", "design": {"channel": "4H-SiC", "host": "Sr", "guest": "In", "share": 0.2, "nitrogen": 0.3}, "what": "one periodic stack of amorphous Sr₀.₈In₀.₂O₀.₆₇N₀.₂₉ and 4H-SiC(0001), with two interfaces", "formula": "In10Sr41C120H24N18O41Si120", "method": "Quenched from the melt with the learned potential PET-MAD, and partly relaxed in r²SCAN with the channel's inner planes held. The barriers use this stack's line-up, HSE06 edges for the channel, and dielectric-dependent PBE0 edges for the vibrating glass. The channel is two mirrored halves, whose backs are capped with hydrogen and face each other across a gap.", "check_against_measurements": {"summary": "Barriers for holes were compared with 18 photoemission values from three groups, mostly of simple oxides on GaN. A change of insulator within one group's values was 0.63 eV off, against 1.03 eV for predicting no change, but among the metal oxides alone it was hardly better than predicting no change. Barriers for electrons failed the same check (1.6 eV off, no better than no change), and oxynitrides, the interface's own dipole and the other properties are unchecked.", "properties": {"barrier for holes": {"bar": "missed, with an error in a change of 0.63 eV, where 0.5 was allowed and predicting no change gives 1.03", "least_change_taken_as_resolved": "0.65 eV"}}, "failed": {"barrier for electrons": "an error in a change of 1.63 eV, against a bar of 0.50 and 1.60 for predicting no change"}}, "known_limit": "Against 12 measured cases on GaN and SiC, ten of this method's conduction edges were within about 0.8 eV, as often high as low. MgO's was about 3 eV too low, and that of an oxide of Al and Ti 1.5 eV too high. So a change in the barrier for electrons between insulators was no better than predicting none.", "caveats": ["By our own rule, a cell is partly crystallised if its cations' strongest Bragg peak is over half a perfect crystal's. Glassy ones have 0.15 to 0.4 of it, and some lie between.", "The hybrid's gaps of these glasses can miss those of real films by about 2 eV either way. Silica's is 9.9 eV against a measured 8.9 (Afanas'ev and Stesmans, 2000), and MgO's barriers on GaN are 2.3 eV for holes and 0.1 for electrons, against a measured 1.2 and 2.8 (Supardan and colleagues, 2019)."], "quench_ps": 13.8, "partly_crystallised": false, "strongest_bragg_peak_of_the_cations": 0.17, "barriers_ev": {"electrons": null, "holes": null}, "r2scan_gap_at_one_k_point_ev": 0.062, "largest_force_left_ev_angstrom": 0.133, "structure_from_learned_potential": {"lattice_angstrom": [[9.228, 5.328, 0.0], [-9.228, 5.328, 0.0], [0.0, 0.0, 52.096]], "sites_fractional": [["Si", 0.0055, 0.4997, 0.5292], ["Si", 0.1691, 0.8379, 0.5272], ["Si", 0.0033, 0.0031, 0.5281], ["Si", 0.1813, 0.3307, 0.5234], ["Si", 0.3334, 0.668, 0.5214], ["Si", 0.3302, 0.1787, 0.5236], ["Si", 0.4949, 0.5022, 0.5256], ["Si", 0.6603, 0.8299, 0.5289], ["Si", 0.4995, 0.0136, 0.5293], ["Si", 0.6698, 0.3415, 0.5273], ["Si", 0.8365, 0.6706, 0.5274], ["Si", 0.8332, 0.1638, 0.5285], ["C", 0.1653, 0.6678, 0.5145], ["C", 0.3328, 0.0066, 0.5145], ["C", 0.1608, 0.1612, 0.5115], ["C", 0.3339, 0.503, 0.5117], ["C", 0.4998, 0.8396, 0.5152], ["C", 0.5021, 0.3391, 0.5136], ["C", 0.6653, 0.6672, 0.5152], ["C", 0.8309, 0.9965, 0.516], ["C", 0.6706, 0.1723, 0.5153], ["C", 0.8399, 0.5038, 0.5152], ["C", 0.0018, 0.8365, 0.5148], ["C", 0.0051, 0.3319, 0.5162], ["Si", 0.1654, 0.6666, 0.4777], ["Si", 0.3333, 0.0016, 0.4781], ["Si", 0.165, 0.1648, 0.4765], ["Si", 0.3334, 0.5003, 0.4763], ["Si", 0.5008, 0.8354, 0.4781], ["Si", 0.5008, 0.334, 0.4775], ["Si", 0.6666, 0.6668, 0.4784], ["Si", 0.8327, 0.999, 0.4789], ["Si", 0.6674, 0.1675, 0.4787], ["Si", 0.8349, 0.5006, 0.4786], ["Si", 0.0004, 0.8343, 0.4784], ["Si", 0.0002, 0.3327, 0.4786], ["C", 0.1667, 0.5, 0.4657], ["C", 0.3333, 0.8333, 0.4657], ["C", 0.1667, 1.0, 0.4657], ["C", 0.3333, 0.3333, 0.4657], ["C", 0.5, 0.6667, 0.4657], ["C", 0.5, 0.1667, 0.4657], ["C", 0.6667, 0.5, 0.4657], ["C", 0.8333, 0.8333, 0.4657], ["C", 0.6667, 1.0, 0.4657], ["C", 0.8333, 0.3333, 0.4657], ["C", 0.0, 0.6667, 0.4657], ["C", 0.0, 0.1667, 0.4657], ["Si", 0.1667, 0.5, 0.4294], ["Si", 0.3333, 0.8333, 0.4294], ["Si", 0.1667, 1.0, 0.4294], ["Si", 0.3333, 0.3333, 0.4294], ["Si", 0.5, 0.6667, 0.4294], ["Si", 0.5, 0.1667, 0.4294], ["Si", 0.6667, 0.5, 0.4294], ["Si", 0.8333, 0.8333, 0.4294], ["Si", 0.6667, 1.0, 0.4294], ["Si", 0.8333, 0.3333, 0.4294], ["Si", 0.0, 0.6667, 0.4294], ["Si", 0.0, 0.1667, 0.4294], ["C", 0.1667, 0.6667, 0.4173], ["C", 0.3333, 0.0, 0.4173], ["C", 0.1667, 0.1667, 0.4173], ["C", 0.3333, 0.5, 0.4173], ["C", 0.5, 0.8333, 0.4173], ["C", 0.5, 0.3333, 0.4173], ["C", 0.6667, 0.6667, 0.4173], ["C", 0.8333, 0.0, 0.4173], ["C", 0.6667, 0.1667, 0.4173], ["C", 0.8333, 0.5, 0.4173], ["C", 0.0, 0.8333, 0.4173], ["C", 0.0, 0.3333, 0.4173], ["Si", 0.1667, 0.6667, 0.381], ["Si", 0.3333, 0.0, 0.381], ["Si", 0.1667, 0.1667, 0.381], ["Si", 0.3333, 0.5, 0.381], ["Si", 0.5, 0.8333, 0.381], ["Si", 0.5, 0.3333, 0.381], ["Si", 0.6667, 0.6667, 0.381], ["Si", 0.8333, 0.0, 0.381], ["Si", 0.6667, 0.1667, 0.381], ["Si", 0.8333, 0.5, 0.381], ["Si", 0.0, 0.8333, 0.381], ["Si", 0.0, 0.3333, 0.381], ["C", 1.0, 0.5, 0.3691], ["C", 0.1667, 0.8333, 0.3691], ["C", 0.0, 0.0, 0.3691], ["C", 0.1667, 0.3333, 0.3691], ["C", 0.3333, 0.6667, 0.3691], ["C", 0.3333, 0.1667, 0.3691], ["C", 0.5, 0.5, 0.3691], ["C", 0.6667, 0.8333, 0.3691], ["C", 0.5, 1.0, 0.3691], ["C", 0.6667, 0.3333, 0.3691], ["C", 0.8333, 0.6667, 0.3691], ["C", 0.8333, 0.1667, 0.3691], ["Si", 1.0, 0.5, 0.3327], ["Si", 0.1667, 0.8333, 0.3327], ["Si", 0.0, 0.0, 0.3327], ["Si", 0.1667, 0.3333, 0.3327], ["Si", 0.3333, 0.6667, 0.3327], ["Si", 0.3333, 0.1667, 0.3327], ["Si", 0.5, 0.5, 0.3327], ["Si", 0.6667, 0.8333, 0.3327], ["Si", 0.5, 1.0, 0.3327], ["Si", 0.6667, 0.3333, 0.3327], ["Si", 0.8333, 0.6667, 0.3327], ["Si", 0.8333, 0.1667, 0.3327], ["C", 0.1667, 0.6667, 0.3206], ["C", 0.3333, 0.0, 0.3206], ["C", 0.1667, 0.1667, 0.3206], ["C", 0.3333, 0.5, 0.3206], ["C", 0.5, 0.8333, 0.3206], ["C", 0.5, 0.3333, 0.3206], ["C", 0.6667, 0.6667, 0.3206], ["C", 0.8333, 0.0, 0.3206], ["C", 0.6667, 0.1667, 0.3206], ["C", 0.8333, 0.5, 0.3206], ["C", 0.0, 0.8333, 0.3206], ["C", 0.0, 0.3333, 0.3206], ["H", 0.1667, 0.6667, 0.3001], ["H", 0.3333, 0.0, 0.3001], ["H", 0.1667, 0.1667, 0.3001], ["H", 0.3333, 0.5, 0.3001], ["H", 0.5, 0.8333, 0.3001], ["H", 0.5, 0.3333, 0.3001], ["H", 0.6667, 0.6667, 0.3001], ["H", 0.8333, 0.0, 0.3001], ["H", 0.6667, 0.1667, 0.3001], ["H", 0.8333, 0.5, 0.3001], ["H", 0.0, 0.8333, 0.3001], ["H", 0.0, 0.3333, 0.3001], ["Si", 0.0015, 0.5035, 0.9977], ["Si", 0.1644, 0.8561, 0.003], ["Si", 0.0187, 0.0001, 0.0023], ["Si", 0.1653, 0.3293, 0.9971], ["Si", 0.3332, 0.6757, 0.9971], ["Si", 0.3125, 0.1445, 0.0013], ["Si", 0.497, 0.5013, 0.9965], ["Si", 0.6682, 0.8387, 0.999], ["Si", 0.4966, 0.0075, 0.9995], ["Si", 0.6685, 0.3337, 0.9977], ["Si", 0.8327, 0.6719, 0.9994], ["Si", 0.8394, 0.1709, 0.9979], ["C", 0.166, 0.6774, 0.0101], ["C", 0.3364, 0.0011, 0.0158], ["C", 0.1671, 0.173, 0.0144], ["C", 0.3308, 0.5042, 0.01], ["C", 0.5004, 0.8387, 0.0114], ["C", 0.4929, 0.327, 0.0092], ["C", 0.6637, 0.667, 0.0114], ["C", 0.8423, 0.0031, 0.0106], ["C", 0.6703, 0.169, 0.0114], ["C", 0.8326, 0.5023, 0.0111], ["C", 0.9919, 0.8282, 0.0153], ["C", 0.0028, 0.3377, 0.0112], ["Si", 0.1667, 0.6687, 0.0473], ["Si", 0.3343, 0.0002, 0.0501], ["Si", 0.1669, 0.1686, 0.0493], ["Si", 0.333, 0.501, 0.0467], ["Si", 0.4996, 0.8338, 0.0475], ["Si", 0.4982, 0.3317, 0.0468], ["Si", 0.6656, 0.6663, 0.0474], ["Si", 0.8354, 0.0008, 0.0475], ["Si", 0.6676, 0.1674, 0.0474], ["Si", 0.8332, 0.5001, 0.0473], ["Si", 0.9981, 0.8319, 0.0499], ["Si", 0.0007, 0.3341, 0.0473], ["C", 0.1667, 0.5, 0.0603], ["C", 0.3333, 0.8333, 0.0603], ["C", 0.1667, 1.0, 0.0603], ["C", 0.3333, 0.3333, 0.0603], ["C", 0.5, 0.6667, 0.0603], ["C", 0.5, 0.1667, 0.0603], ["C", 0.6667, 0.5, 0.0603], ["C", 0.8333, 0.8333, 0.0603], ["C", 0.6667, 1.0, 0.0603], ["C", 0.8333, 0.3333, 0.0603], ["C", 0.0, 0.6667, 0.0603], ["C", 0.0, 0.1667, 0.0603], ["Si", 0.1667, 0.5, 0.0967], ["Si", 0.3333, 0.8333, 0.0967], ["Si", 0.1667, 1.0, 0.0967], ["Si", 0.3333, 0.3333, 0.0967], ["Si", 0.5, 0.6667, 0.0967], ["Si", 0.5, 0.1667, 0.0967], ["Si", 0.6667, 0.5, 0.0967], ["Si", 0.8333, 0.8333, 0.0967], ["Si", 0.6667, 1.0, 0.0967], ["Si", 0.8333, 0.3333, 0.0967], ["Si", 0.0, 0.6667, 0.0967], ["Si", 0.0, 0.1667, 0.0967], ["C", 0.1667, 0.6667, 0.1088], ["C", 0.3333, 0.0, 0.1088], ["C", 0.1667, 0.1667, 0.1088], ["C", 0.3333, 0.5, 0.1088], ["C", 0.5, 0.8333, 0.1088], ["C", 0.5, 0.3333, 0.1088], ["C", 0.6667, 0.6667, 0.1088], ["C", 0.8333, 0.0, 0.1088], ["C", 0.6667, 0.1667, 0.1088], ["C", 0.8333, 0.5, 0.1088], ["C", 0.0, 0.8333, 0.1088], ["C", 0.0, 0.3333, 0.1088], ["Si", 0.1667, 0.6667, 0.145], ["Si", 0.3333, 0.0, 0.145], ["Si", 0.1667, 0.1667, 0.145], ["Si", 0.3333, 0.5, 0.145], ["Si", 0.5, 0.8333, 0.145], ["Si", 0.5, 0.3333, 0.145], ["Si", 0.6667, 0.6667, 0.145], ["Si", 0.8333, 0.0, 0.145], ["Si", 0.6667, 0.1667, 0.145], ["Si", 0.8333, 0.5, 0.145], ["Si", 0.0, 0.8333, 0.145], ["Si", 0.0, 0.3333, 0.145], ["C", 1.0, 0.5, 0.157], ["C", 0.1667, 0.8333, 0.157], ["C", 0.0, 0.0, 0.157], ["C", 0.1667, 0.3333, 0.157], ["C", 0.3333, 0.6667, 0.157], ["C", 0.3333, 0.1667, 0.157], ["C", 0.5, 0.5, 0.157], ["C", 0.6667, 0.8333, 0.157], ["C", 0.5, 1.0, 0.157], ["C", 0.6667, 0.3333, 0.157], ["C", 0.8333, 0.6667, 0.157], ["C", 0.8333, 0.1667, 0.157], ["Si", 1.0, 0.5, 0.1933], ["Si", 0.1667, 0.8333, 0.1933], ["Si", 0.0, 0.0, 0.1933], ["Si", 0.1667, 0.3333, 0.1933], ["Si", 0.3333, 0.6667, 0.1933], ["Si", 0.3333, 0.1667, 0.1933], ["Si", 0.5, 0.5, 0.1933], ["Si", 0.6667, 0.8333, 0.1933], ["Si", 0.5, 1.0, 0.1933], ["Si", 0.6667, 0.3333, 0.1933], ["Si", 0.8333, 0.6667, 0.1933], ["Si", 0.8333, 0.1667, 0.1933], ["C", 0.1667, 0.6667, 0.2054], ["C", 0.3333, 0.0, 0.2054], ["C", 0.1667, 0.1667, 0.2054], ["C", 0.3333, 0.5, 0.2054], ["C", 0.5, 0.8333, 0.2054], ["C", 0.5, 0.3333, 0.2054], ["C", 0.6667, 0.6667, 0.2054], ["C", 0.8333, 0.0, 0.2054], ["C", 0.6667, 0.1667, 0.2054], ["C", 0.8333, 0.5, 0.2054], ["C", 0.0, 0.8333, 0.2054], ["C", 0.0, 0.3333, 0.2054], ["H", 0.1667, 0.6667, 0.226], ["H", 0.3333, 0.0, 0.226], ["H", 0.1667, 0.1667, 0.226], ["H", 0.3333, 0.5, 0.226], ["H", 0.5, 0.8333, 0.226], ["H", 0.5, 0.3333, 0.226], ["H", 0.6667, 0.6667, 0.226], ["H", 0.8333, 0.0, 0.226], ["H", 0.6667, 0.1667, 0.226], ["H", 0.8333, 0.5, 0.226], ["H", 0.0, 0.8333, 0.226], ["H", 0.0, 0.3333, 0.226], ["Sr", 0.9197, 0.4972, 0.762], ["O", 0.8387, 0.6811, 0.5583], ["Sr", 0.9431, 0.1234, 0.7274], ["O", 0.1778, 0.8356, 0.5582], ["O", 0.2609, 0.9556, 0.9205], ["In", 0.217, 0.2448, 0.7665], ["Sr", 0.9369, 0.7432, 0.8833], ["N", 0.1625, 0.9945, 0.9798], ["O", 0.1702, 0.8172, 0.8613], ["O", 0.9428, 0.7277, 0.7655], ["O", 0.8908, 0.9062, 0.9103], ["O", 0.9711, 0.5297, 0.8994], ["Sr", 0.2808, 0.4324, 0.8145], ["O", 0.3997, 0.2883, 0.7948], ["O", 0.2737, 0.8621, 0.6127], ["Sr", 0.9902, 0.3337, 0.9326], ["Sr", 0.3023, 0.0737, 0.5816], ["O", 0.0996, 0.0266, 0.7511], ["O", 0.5009, 0.1645, 0.8495], ["Sr", 0.1574, 0.3241, 0.6569], ["O", 0.6724, 0.8586, 0.9687], ["O", 0.8222, 0.7241, 0.6137], ["Sr", 0.6472, 0.0225, 0.9417], ["Sr", 0.2233, 0.7157, 0.6485], ["N", 0.6694, 0.0223, 0.6311], ["Sr", 0.8263, 0.9359, 0.5893], ["O", 0.0302, 0.0305, 0.5591], ["Sr", 0.5465, 0.0419, 0.8159], ["O", 0.3611, 0.99, 0.7392], ["O", 0.4712, 0.2451, 0.6798], ["O", 0.9319, 0.5411, 0.7151], ["In", 0.2966, 0.8511, 0.95], ["Sr", 0.5349, 0.2353, 0.7619], ["Sr", 0.9189, 0.8562, 0.6506], ["O", 0.6101, 0.4554, 0.7365], ["Sr", 0.8506, 0.5358, 0.94], ["O", 0.746, 0.8723, 0.7456], ["Sr", 0.9107, 0.2504, 0.816], ["O", 0.7363, 0.014, 0.8331], ["O", 0.5124, 0.2622, 0.6133], ["In", 0.2121, 0.2907, 0.8753], ["N", 0.4888, 0.0247, 0.561], ["In", 0.1742, 0.878, 0.7632], ["N", 0.2421, 0.8888, 0.8029], ["N", 0.1627, 0.2946, 0.9652], ["In", 0.9272, 0.585, 0.6747], ["O", 0.4542, 0.6863, 0.7987], ["O", 0.6675, 0.3622, 0.5579], ["In", 0.4943, 0.5571, 0.8893], ["In", 0.8451, 0.2167, 0.6403], ["In", 0.0358, 0.7083, 0.8269], ["N", 0.2959, 0.3222, 0.5534], ["Sr", 0.0077, 0.6855, 0.5882], ["O", 0.1861, 0.6698, 0.7582], ["Sr", 0.6123, 0.7468, 0.8375], ["O", 0.0793, 0.1708, 0.8013], ["N", 0.3295, 0.6852, 0.964], ["O", 0.0065, 0.5021, 0.967], ["N", 0.8303, 0.6891, 0.8351], ["In", 0.2624, 0.6989, 0.7962], ["O", 0.711, 0.2812, 0.7967], ["Sr", 0.6056, 0.4053, 0.8251], ["Sr", 0.217, 0.6785, 0.7132], ["Sr", 0.9002, 0.9071, 0.785], ["O", 0.8417, 0.1736, 0.9672], ["Sr", 0.3985, 0.4111, 0.7051], ["O", 0.8592, 0.7085, 0.9691], ["Sr", 0.247, 0.0378, 0.7005], ["N", 0.5048, 0.5058, 0.9643], ["O", 0.7378, 0.1821, 0.7326], ["N", 0.4186, 0.4515, 0.5573], ["Sr", 0.2531, 0.0938, 0.8281], ["O", 0.4084, 0.8623, 0.6811], ["N", 0.6443, 0.4991, 0.9075], ["O", 0.75, 0.177, 0.9051], ["O", 0.6799, 0.3434, 0.9668], ["N", 0.4049, 0.4475, 0.8529], ["Sr", 0.8306, 0.7067, 0.7233], ["Sr", 0.6894, 0.7185, 0.9372], ["Sr", 0.4006, 0.8003, 0.5789], ["N", 0.2648, 0.4325, 0.9078], ["Sr", 0.7833, 0.0048, 0.8806], ["O", 0.0115, 0.1882, 0.6205], ["Sr", 0.4606, 0.0599, 0.6449], ["O", 0.0252, 0.5003, 0.5605], ["N", 0.0889, 0.8045, 0.6756], ["Sr", 0.0946, 0.0452, 0.9357], ["Sr", 0.5314, 0.6294, 0.7571], ["O", 0.4425, 0.6565, 0.7171], ["N", 0.5169, 0.78, 0.8843], ["Sr", 0.5513, 0.9363, 0.7273], ["In", 0.3191, 0.4951, 0.9476], ["Sr", 0.5498, 0.7544, 0.6733], ["Sr", 0.3999, 0.9655, 0.8818], ["Sr", 0.5646, 0.437, 0.6471], ["N", 0.976, 0.4305, 0.6562], ["Sr", 0.7315, 0.355, 0.8819], ["O", 0.6351, 0.8105, 0.5599], ["Sr", 0.6736, 0.1982, 0.5868], ["N", 0.1011, 0.5373, 0.8216], ["O", 0.1352, 0.1966, 0.6955], ["N", 0.464, 0.0304, 0.9685], ["O", 0.3962, 0.5177, 0.66], ["Sr", 0.1922, 0.6007, 0.8749], ["Sr", 0.6334, 0.5268, 0.5838], ["Sr", 0.6963, 0.3269, 0.7046], ["Sr", 0.4768, 0.2899, 0.9425], ["Sr", 0.074, 0.3, 0.5783], ["O", 0.8402, 0.1604, 0.56], ["O", 0.7455, 0.6294, 0.6767]]}, "structure_after_r2scan": {"lattice_angstrom": [[9.228, 5.328, 0.0], [-9.228, 5.328, 0.0], [0.0, 0.0, 52.096]], "sites_fractional": [["Si", 0.0068, 0.4983, 0.5287], ["Si", 0.1693, 0.8387, 0.527], ["Si", 0.0035, 0.0026, 0.5276], ["Si", 0.1821, 0.329, 0.5227], ["Si", 0.3336, 0.669, 0.5177], ["Si", 0.3304, 0.1833, 0.5229], ["Si", 0.4949, 0.5004, 0.5257], ["Si", 0.6626, 0.8286, 0.5286], ["Si", 0.4991, 0.0137, 0.5291], ["Si", 0.6699, 0.3422, 0.5272], ["Si", 0.8384, 0.6707, 0.5272], ["Si", 0.8343, 0.1642, 0.5283], ["C", 0.166, 0.6686, 0.5142], ["C", 0.3329, 0.0082, 0.5147], ["C", 0.1596, 0.1598, 0.5107], ["C", 0.3345, 0.5033, 0.5116], ["C", 0.5005, 0.8393, 0.5154], ["C", 0.5034, 0.3398, 0.5131], ["C", 0.6664, 0.6663, 0.5152], ["C", 0.831, 0.9964, 0.5158], ["C", 0.6706, 0.1725, 0.5155], ["C", 0.8409, 0.5035, 0.5152], ["C", 0.0026, 0.8363, 0.5146], ["C", 0.006, 0.3317, 0.5159], ["Si", 0.1649, 0.6666, 0.4772], ["Si", 0.3331, 0.0025, 0.4782], ["Si", 0.1642, 0.164, 0.4761], ["Si", 0.3332, 0.4996, 0.4759], ["Si", 0.5011, 0.8355, 0.4776], ["Si", 0.5013, 0.3342, 0.4774], ["Si", 0.6669, 0.6662, 0.4785], ["Si", 0.8329, 0.9986, 0.4789], ["Si", 0.6674, 0.1679, 0.4788], ["Si", 0.835, 0.5003, 0.4787], ["Si", 0.0005, 0.8345, 0.4784], ["Si", 0.0003, 0.3323, 0.4785], ["C", 0.1667, 0.5, 0.4657], ["C", 0.3333, 0.8333, 0.4657], ["C", 0.1667, 1.0, 0.4657], ["C", 0.3333, 0.3333, 0.4657], ["C", 0.5, 0.6667, 0.4657], ["C", 0.5, 0.1667, 0.4657], ["C", 0.6667, 0.5, 0.4657], ["C", 0.8333, 0.8333, 0.4657], ["C", 0.6667, 1.0, 0.4657], ["C", 0.8333, 0.3333, 0.4657], ["C", 0.0, 0.6667, 0.4657], ["C", 0.0, 0.1667, 0.4657], ["Si", 0.1667, 0.5, 0.4294], ["Si", 0.3333, 0.8333, 0.4294], ["Si", 0.1667, 1.0, 0.4294], ["Si", 0.3333, 0.3333, 0.4294], ["Si", 0.5, 0.6667, 0.4294], ["Si", 0.5, 0.1667, 0.4294], ["Si", 0.6667, 0.5, 0.4294], ["Si", 0.8333, 0.8333, 0.4294], ["Si", 0.6667, 1.0, 0.4294], ["Si", 0.8333, 0.3333, 0.4294], ["Si", 0.0, 0.6667, 0.4294], ["Si", 0.0, 0.1667, 0.4294], ["C", 0.1667, 0.6667, 0.4173], ["C", 0.3333, 0.0, 0.4173], ["C", 0.1667, 0.1667, 0.4173], ["C", 0.3333, 0.5, 0.4173], ["C", 0.5, 0.8333, 0.4173], ["C", 0.5, 0.3333, 0.4173], ["C", 0.6667, 0.6667, 0.4173], ["C", 0.8333, 0.0, 0.4173], ["C", 0.6667, 0.1667, 0.4173], ["C", 0.8333, 0.5, 0.4173], ["C", 0.0, 0.8333, 0.4173], ["C", 0.0, 0.3333, 0.4173], ["Si", 0.1667, 0.6667, 0.381], ["Si", 0.3333, 0.0, 0.381], ["Si", 0.1667, 0.1667, 0.381], ["Si", 0.3333, 0.5, 0.381], ["Si", 0.5, 0.8333, 0.381], ["Si", 0.5, 0.3333, 0.381], ["Si", 0.6667, 0.6667, 0.381], ["Si", 0.8333, 0.0, 0.381], ["Si", 0.6667, 0.1667, 0.381], ["Si", 0.8333, 0.5, 0.381], ["Si", 0.0, 0.8333, 0.381], ["Si", 0.0, 0.3333, 0.381], ["C", 1.0, 0.5, 0.3691], ["C", 0.1667, 0.8333, 0.3691], ["C", 0.0, 0.0, 0.3691], ["C", 0.1667, 0.3333, 0.3691], ["C", 0.3333, 0.6667, 0.3691], ["C", 0.3333, 0.1667, 0.3691], ["C", 0.5, 0.5, 0.3691], ["C", 0.6667, 0.8333, 0.3691], ["C", 0.5, 1.0, 0.3691], ["C", 0.6667, 0.3333, 0.3691], ["C", 0.8333, 0.6667, 0.3691], ["C", 0.8333, 0.1667, 0.3691], ["Si", 1.0, 0.5, 0.3327], ["Si", 0.1667, 0.8333, 0.3327], ["Si", 0.0, 0.0, 0.3327], ["Si", 0.1667, 0.3333, 0.3327], ["Si", 0.3333, 0.6667, 0.3327], ["Si", 0.3333, 0.1667, 0.3327], ["Si", 0.5, 0.5, 0.3327], ["Si", 0.6667, 0.8333, 0.3327], ["Si", 0.5, 1.0, 0.3327], ["Si", 0.6667, 0.3333, 0.3327], ["Si", 0.8333, 0.6667, 0.3327], ["Si", 0.8333, 0.1667, 0.3327], ["C", 0.1667, 0.6667, 0.3206], ["C", 0.3333, 0.0, 0.3206], ["C", 0.1667, 0.1667, 0.3206], ["C", 0.3333, 0.5, 0.3206], ["C", 0.5, 0.8333, 0.3206], ["C", 0.5, 0.3333, 0.3206], ["C", 0.6667, 0.6667, 0.3206], ["C", 0.8333, 0.0, 0.3206], ["C", 0.6667, 0.1667, 0.3206], ["C", 0.8333, 0.5, 0.3206], ["C", 0.0, 0.8333, 0.3206], ["C", 0.0, 0.3333, 0.3206], ["H", 0.1667, 0.6667, 0.3001], ["H", 0.3333, 0.0, 0.3001], ["H", 0.1667, 0.1667, 0.3001], ["H", 0.3333, 0.5, 0.3001], ["H", 0.5, 0.8333, 0.3001], ["H", 0.5, 0.3333, 0.3001], ["H", 0.6667, 0.6667, 0.3001], ["H", 0.8333, 0.0, 0.3001], ["H", 0.6667, 0.1667, 0.3001], ["H", 0.8333, 0.5, 0.3001], ["H", 0.0, 0.8333, 0.3001], ["H", 0.0, 0.3333, 0.3001], ["Si", 0.0032, 0.5016, 0.9973], ["Si", 0.1651, 0.8546, 0.003], ["Si", 0.0184, 0.0006, 0.0027], ["Si", 0.165, 0.327, 0.9986], ["Si", 0.3371, 0.6732, 0.9972], ["Si", 0.3126, 0.1436, 0.0024], ["Si", 0.4947, 0.4942, 0.9976], ["Si", 0.6702, 0.8364, 0.999], ["Si", 0.4934, 0.0057, 0.9992], ["Si", 0.6691, 0.3331, 0.998], ["Si", 0.8359, 0.6717, 0.999], ["Si", 0.8368, 0.1675, 0.9983], ["C", 0.1672, 0.674, 0.0095], ["C", 0.336, 0.999, 0.016], ["C", 0.1673, 0.1721, 0.0149], ["C", 0.3298, 0.5014, 0.0105], ["C", 0.5021, 0.8379, 0.0108], ["C", 0.4941, 0.325, 0.0098], ["C", 0.664, 0.664, 0.0107], ["C", 0.8411, 0.0015, 0.0108], ["C", 0.668, 0.1671, 0.011], ["C", 0.8345, 0.5017, 0.0105], ["C", 0.9923, 0.8272, 0.0151], ["C", 0.9998, 0.3351, 0.0112], ["Si", 0.1669, 0.6688, 0.0474], ["Si", 0.3344, 0.9999, 0.0503], ["Si", 0.1668, 0.1682, 0.0497], ["Si", 0.3331, 0.5008, 0.0474], ["Si", 0.5001, 0.8341, 0.0474], ["Si", 0.4983, 0.3309, 0.0474], ["Si", 0.6657, 0.6656, 0.0475], ["Si", 0.8354, 0.0005, 0.0477], ["Si", 0.667, 0.1667, 0.0475], ["Si", 0.8338, 0.5002, 0.0473], ["Si", 0.998, 0.8317, 0.0499], ["Si", 0.0003, 0.3337, 0.0476], ["C", 0.1667, 0.5, 0.0603], ["C", 0.3333, 0.8333, 0.0603], ["C", 0.1667, 1.0, 0.0603], ["C", 0.3333, 0.3333, 0.0603], ["C", 0.5, 0.6667, 0.0603], ["C", 0.5, 0.1667, 0.0603], ["C", 0.6667, 0.5, 0.0603], ["C", 0.8333, 0.8333, 0.0603], ["C", 0.6667, 1.0, 0.0603], ["C", 0.8333, 0.3333, 0.0603], ["C", 0.0, 0.6667, 0.0603], ["C", 0.0, 0.1667, 0.0603], ["Si", 0.1667, 0.5, 0.0967], ["Si", 0.3333, 0.8333, 0.0967], ["Si", 0.1667, 1.0, 0.0967], ["Si", 0.3333, 0.3333, 0.0967], ["Si", 0.5, 0.6667, 0.0967], ["Si", 0.5, 0.1667, 0.0967], ["Si", 0.6667, 0.5, 0.0967], ["Si", 0.8333, 0.8333, 0.0967], ["Si", 0.6667, 1.0, 0.0967], ["Si", 0.8333, 0.3333, 0.0967], ["Si", 0.0, 0.6667, 0.0967], ["Si", 0.0, 0.1667, 0.0967], ["C", 0.1667, 0.6667, 0.1088], ["C", 0.3333, 0.0, 0.1088], ["C", 0.1667, 0.1667, 0.1088], ["C", 0.3333, 0.5, 0.1088], ["C", 0.5, 0.8333, 0.1088], ["C", 0.5, 0.3333, 0.1088], ["C", 0.6667, 0.6667, 0.1088], ["C", 0.8333, 0.0, 0.1088], ["C", 0.6667, 0.1667, 0.1088], ["C", 0.8333, 0.5, 0.1088], ["C", 0.0, 0.8333, 0.1088], ["C", 0.0, 0.3333, 0.1088], ["Si", 0.1667, 0.6667, 0.145], ["Si", 0.3333, 0.0, 0.145], ["Si", 0.1667, 0.1667, 0.145], ["Si", 0.3333, 0.5, 0.145], ["Si", 0.5, 0.8333, 0.145], ["Si", 0.5, 0.3333, 0.145], ["Si", 0.6667, 0.6667, 0.145], ["Si", 0.8333, 0.0, 0.145], ["Si", 0.6667, 0.1667, 0.145], ["Si", 0.8333, 0.5, 0.145], ["Si", 0.0, 0.8333, 0.145], ["Si", 0.0, 0.3333, 0.145], ["C", 1.0, 0.5, 0.157], ["C", 0.1667, 0.8333, 0.157], ["C", 0.0, 0.0, 0.157], ["C", 0.1667, 0.3333, 0.157], ["C", 0.3333, 0.6667, 0.157], ["C", 0.3333, 0.1667, 0.157], ["C", 0.5, 0.5, 0.157], ["C", 0.6667, 0.8333, 0.157], ["C", 0.5, 1.0, 0.157], ["C", 0.6667, 0.3333, 0.157], ["C", 0.8333, 0.6667, 0.157], ["C", 0.8333, 0.1667, 0.157], ["Si", 1.0, 0.5, 0.1933], ["Si", 0.1667, 0.8333, 0.1933], ["Si", 0.0, 0.0, 0.1933], ["Si", 0.1667, 0.3333, 0.1933], ["Si", 0.3333, 0.6667, 0.1933], ["Si", 0.3333, 0.1667, 0.1933], ["Si", 0.5, 0.5, 0.1933], ["Si", 0.6667, 0.8333, 0.1933], ["Si", 0.5, 1.0, 0.1933], ["Si", 0.6667, 0.3333, 0.1933], ["Si", 0.8333, 0.6667, 0.1933], ["Si", 0.8333, 0.1667, 0.1933], ["C", 0.1667, 0.6667, 0.2054], ["C", 0.3333, 0.0, 0.2054], ["C", 0.1667, 0.1667, 0.2054], ["C", 0.3333, 0.5, 0.2054], ["C", 0.5, 0.8333, 0.2054], ["C", 0.5, 0.3333, 0.2054], ["C", 0.6667, 0.6667, 0.2054], ["C", 0.8333, 0.0, 0.2054], ["C", 0.6667, 0.1667, 0.2054], ["C", 0.8333, 0.5, 0.2054], ["C", 0.0, 0.8333, 0.2054], ["C", 0.0, 0.3333, 0.2054], ["H", 0.1667, 0.6667, 0.226], ["H", 0.3333, 0.0, 0.226], ["H", 0.1667, 0.1667, 0.226], ["H", 0.3333, 0.5, 0.226], ["H", 0.5, 0.8333, 0.226], ["H", 0.5, 0.3333, 0.226], ["H", 0.6667, 0.6667, 0.226], ["H", 0.8333, 0.0, 0.226], ["H", 0.6667, 0.1667, 0.226], ["H", 0.8333, 0.5, 0.226], ["H", 0.0, 0.8333, 0.226], ["H", 0.0, 0.3333, 0.226], ["Sr", 0.9312, 0.4415, 0.7641], ["O", 0.843, 0.6819, 0.5581], ["Sr", 0.9276, 0.0444, 0.7269], ["O", 0.1785, 0.8334, 0.5579], ["O", 0.2026, 0.8777, 0.9205], ["In", 0.189, 0.1803, 0.7692], ["Sr", 0.919, 0.695, 0.8818], ["N", 0.1652, 0.9983, 0.9801], ["O", 0.1502, 0.7678, 0.8588], ["O", 0.9388, 0.6639, 0.7656], ["O", 0.8554, 0.8431, 0.9078], ["O", 0.9464, 0.4836, 0.8976], ["Sr", 0.2579, 0.3703, 0.8167], ["O", 0.3773, 0.233, 0.7954], ["O", 0.2665, 0.8086, 0.6136], ["Sr", 0.9793, 0.3088, 0.9322], ["Sr", 0.3002, 0.0753, 0.5799], ["O", 0.085, 0.9675, 0.753], ["O", 0.4815, 0.1108, 0.8518], ["Sr", 0.1471, 0.2638, 0.6565], ["O", 0.6826, 0.8487, 0.9683], ["O", 0.8276, 0.711, 0.6143], ["Sr", 0.6372, 0.0018, 0.9438], ["Sr", 0.2242, 0.6608, 0.6489], ["N", 0.6681, 0.0114, 0.6228], ["Sr", 0.8308, 0.9318, 0.59], ["O", 0.0324, 0.0308, 0.5584], ["Sr", 0.5209, 0.9754, 0.8202], ["O", 0.3553, 0.946, 0.7393], ["O", 0.4663, 0.1869, 0.6793], ["O", 0.9183, 0.4708, 0.7157], ["In", 0.2781, 0.832, 0.9532], ["Sr", 0.5123, 0.1727, 0.7643], ["Sr", 0.921, 0.8078, 0.6537], ["O", 0.5867, 0.3842, 0.7363], ["Sr", 0.8488, 0.5228, 0.94], ["O", 0.7271, 0.7933, 0.7453], ["Sr", 0.8857, 0.1839, 0.815], ["O", 0.7227, 0.9528, 0.8326], ["O", 0.4862, 0.2144, 0.6135], ["In", 0.2232, 0.2424, 0.8816], ["N", 0.485, 0.0188, 0.5608], ["In", 0.1682, 0.8248, 0.7631], ["N", 0.2361, 0.8357, 0.8024], ["N", 0.153, 0.2928, 0.9661], ["In", 0.9206, 0.528, 0.6758], ["O", 0.4364, 0.6182, 0.799], ["O", 0.6646, 0.3624, 0.5579], ["In", 0.479, 0.528, 0.8898], ["In", 0.8421, 0.1842, 0.6378], ["In", 0.016, 0.6468, 0.8251], ["N", 0.294, 0.3135, 0.5511], ["Sr", 0.0126, 0.6776, 0.588], ["O", 0.1941, 0.6261, 0.757], ["Sr", 0.5994, 0.689, 0.8365], ["O", 0.0592, 0.1018, 0.8039], ["N", 0.3398, 0.6822, 0.9636], ["O", 0.0091, 0.497, 0.9662], ["N", 0.8137, 0.6364, 0.8313], ["In", 0.2544, 0.6445, 0.7962], ["O", 0.6818, 0.2088, 0.7986], ["Sr", 0.5831, 0.3418, 0.826], ["Sr", 0.2039, 0.6074, 0.7125], ["Sr", 0.883, 0.8341, 0.7865], ["O", 0.8366, 0.1658, 0.9673], ["Sr", 0.3774, 0.333, 0.7059], ["O", 0.8623, 0.7052, 0.9679], ["Sr", 0.2474, 0.9717, 0.6992], ["N", 0.4806, 0.4794, 0.9649], ["O", 0.7314, 0.1045, 0.7315], ["N", 0.4174, 0.4488, 0.5574], ["Sr", 0.2255, 0.0251, 0.83], ["O", 0.4084, 0.8022, 0.6831], ["N", 0.621, 0.4631, 0.9081], ["O", 0.7392, 0.134, 0.905], ["O", 0.6746, 0.3407, 0.9668], ["N", 0.3881, 0.394, 0.8548], ["Sr", 0.8096, 0.6289, 0.7254], ["Sr", 0.6674, 0.6845, 0.9387], ["Sr", 0.3998, 0.7895, 0.5773], ["N", 0.2526, 0.4156, 0.9078], ["Sr", 0.7517, 0.9509, 0.8808], ["O", 0.0132, 0.1606, 0.6181], ["Sr", 0.4526, 0.0113, 0.6417], ["O", 0.0342, 0.5004, 0.5599], ["N", 0.0878, 0.7424, 0.6758], ["Sr", 0.0457, 0.9676, 0.9372], ["Sr", 0.5078, 0.5539, 0.7582], ["O", 0.4196, 0.5767, 0.7179], ["N", 0.4874, 0.7357, 0.8798], ["Sr", 0.5315, 0.8684, 0.7303], ["In", 0.3048, 0.4871, 0.9473], ["Sr", 0.5415, 0.6796, 0.6785], ["Sr", 0.3644, 0.9111, 0.8842], ["Sr", 0.5566, 0.3818, 0.6478], ["N", 0.9755, 0.386, 0.6552], ["Sr", 0.7, 0.3048, 0.8845], ["O", 0.6353, 0.8049, 0.5596], ["Sr", 0.6721, 0.1933, 0.5856], ["N", 0.0735, 0.4751, 0.8171], ["O", 0.1166, 0.1164, 0.6933], ["N", 0.4554, 0.0241, 0.9676], ["O", 0.3858, 0.4547, 0.6612], ["Sr", 0.1724, 0.5502, 0.8747], ["Sr", 0.6373, 0.5373, 0.5827], ["Sr", 0.6833, 0.2551, 0.7063], ["Sr", 0.4554, 0.2607, 0.9455], ["Sr", 0.0789, 0.2936, 0.5778], ["O", 0.844, 0.162, 0.5595], ["O", 0.7417, 0.5789, 0.6772]]}, "definitions": "The barrier for holes is the channel's valence edge less the insulator's, and that for electrons is the insulator's conduction edge less the channel's. By our own rule, the glass's valence edge passes over one filled level for every 20 anions, which in oxides usually puts it 0.2 to 0.7 eV under the highest, and with nitrogen can put it further. Its conduction edge passes over up to as many empty levels that are spread over fewer than ten atoms.", "notes_on_the_results": {"why_null": "Most of this design's stacks have no gap, so charge can cross their interfaces and pin the line-up. The mean barriers are left null, as are those of each stack with no gap."}, "run_times": ["r²SCAN and HSE06 on the channel's crystal (8 atoms): 8 s on 16 vCPUs (Intel Xeon).", "melt, quench and vibrations of the glass with PET-MAD, 6 runs (106 atoms): 1,932 to 2,002 s each on 4 vCPUs (AMD EPYC).", "r²SCAN relaxation of the glass in the DFT code, 4 runs (106 atoms): 454 to 1,324 s each on 16 vCPUs (Intel Xeon).", "levels of the glass in the DFT code, once with HSE06 and twice with dielectric-dependent PBE0, 4 runs (106 atoms): 477 to 804 s each on 16 vCPUs (Intel Xeon).", "r²SCAN relaxation of the glass in the DFT code, with no result, 2 runs: 532 to 666 s each on 16 vCPUs (Intel Xeon).", "melt and quench of the insulator on the channel with PET-MAD, 10 runs (278 atoms): 475 to 4,343 s each on 16 vCPUs (AMD EPYC, Intel Xeon).", "r²SCAN relaxation of the stack in the DFT code, 10 runs (374 atoms): 410 to 1,245 s each on 16 vCPUs (Intel Xeon)."]}